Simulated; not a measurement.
{"formula": "Na3AmCl6", "space_group": "R3", "property": "Bader charges", "method": {"name": "r²SCAN+rVV10, with Bader's analysis of the density", "program": "our DFT code", "known_error": "In our tests on over 100 crystals, our DFT code's and VASP's mean charges of an element differed by 0.01 e in the median, and by about 0.3 e at most, in perchlorates, where our DFT code's match a calculation with all the electrons."}, "notes": ["A Bader charge is not an oxidation state: in a salt it's usually smaller, and in an alloy it also counts how the atoms share the space.", "Our own script averages the atoms' charges, and gives any maximum of the density on a bond between two like atoms of a non-metal or metalloid to those atoms.", "The values leave out spin–orbit coupling.", "The remaining notes are on the crystal's structure and ground state.", "Nearly all the compounds of Am from which the hull is built are copies of like elements' compounds, so a missing competing phase is likelier than usual.", "A partly filled 5f shell has several states in r²SCAN, and a calculation can end in one that is up to 0.1 eV per atom above the lowest, with another gap and another ranking of the magnetic orders. In our tests against measurement, r²SCAN bound trivalent americium too weakly, by about 0.8 eV for each Am atom, and tetravalent by 0.4. So it can make americium divalent where it really isn't.", "The ground state's moments on americium are the spins alone, without the orbital moments that spin–orbit coupling brings. In trivalent americium, the usual kind, the orbital moment cancels the spin, so americium may really have no moment.", "r²SCAN puts the filled 5f levels of americium too high and the empty ones too low, so the real gap may be much wider than r²SCAN's, as it was by 1.5 to 2 eV in our tests of three dioxides.", "The ground state's two gaps alone don't show whether spin–orbit coupling has inverted the bands.", "With spin–orbit coupling a gap in r²SCAN+rVV10 is usually too narrow, unless the bands are inverted, so it needn't be nearer the real one than the gap without.", "r²SCAN+rVV10 can choose the wrong magnetic order, or give one to a crystal that really has none."], "caution": "The crystal's structure or ground state is in some doubt; see the notes after the results.", "values": {"mean_charges_e": {"Na": 0.88, "Am": 2.02, "Cl": -0.78}, "mean_basin_volumes_Å3": {"Na": 9.2, "Am": 19.9, "Cl": 35.0}}, "structure": {"cell": {"a": 6.931, "c": 18.804}, "sites": [["Na", "3a", 0, 0, 0], ["Na", "3a", 0, 0, 0.1984], ["Na", "3a", 0, 0, 0.4951], ["Am", "3a", 0, 0, 0.6925], ["Cl", "9b", 0.0306, 0.3507, 0.7655], ["Cl", "9b", 0.0305, 0.6651, 0.2658]], "relaxed_in": "r²SCAN+rVV10", "starting_structure": "a guess, made by putting other elements into another crystal's structure, with its cell estimated from like compounds, by learned potentials and a fit to DFT's volumes"}, "ground_state": {"method": "r²SCAN+rVV10", "program": "our DFT code", "energy_above_hull_meV_per_atom": 31, "magnetic_order": "ferromagnetic", "kind_of_order_is_decided_in_this_method": false}, "notes_on_the_results": {"notes": ["The remaining notes are on the crystal's structure and ground state.", "The magnetic order is undecided, since the lowest states are too close to rank with confidence.", "A distortion to a lower symmetry strains the crystal by up to 1.3% and shifts atoms by up to 0.04 Å, which is averaged out in the structure that is given."]}, "run_times": {"this_property": ["Our DFT code, r²SCAN+rVV10 single point with Bader charges (10 atoms, 168 k-points, spin-polarised): 1.8 min on 16 vCPUs (Intel Xeon)."]}}